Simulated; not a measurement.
{"formula": "LaMgSnBi", "space_group": "Pmmm", "property": "electric field gradients and quadrupole couplings", "method": {"name": "r²SCAN+rVV10", "program": "dft", "known_error": "In our tests on 74 crystals, 83 quadrupole couplings of various elements lay typically 10% from the measured ones, and within 25% four times in five, though small ones can be far off."}, "notes": ["The gradients are for atoms at rest. Vzz is the tensor's principal value of largest size. A coupling is the size of eQVzz/h, for the isotope's tabulated quadrupole moment Q (Stone, IAEA, INDC(NDS)-0833, 2021, and for Bi arXiv:2503.19488). The gradients are calculated with harder PAW data than usual, which can change the gradients at elements other than Bi by about a tenth.", "Spin–orbit coupling is left out, which can move the gradients at and beside Sn and Bi. In our tests it moved some heavy elements' by next to nothing, and Bi's in Bi₂Se₃ by over half."], "caution": "Some of these results are doubtful; see the notes after them.", "values": {"sites": {"La": {"Vzz_1e21_V_per_m2": 3.97, "asymmetry": 0.81, "isotope": "139La", "quadrupole_coupling_size_MHz": 19.8, "highest_NQR_line_MHz": 3.94}, "Mg": {"Vzz_1e21_V_per_m2": -0.71, "asymmetry": 0.79, "isotope": "25Mg", "quadrupole_coupling_size_MHz": 3.4, "highest_NQR_line_MHz": 0.93}, "Sn": {"Vzz_1e21_V_per_m2": 21.2, "asymmetry": 0.91}, "Bi": {"Vzz_1e21_V_per_m2": 56.0, "asymmetry": 0.59, "Vzz_axis": "along c", "isotope": "209Bi", "quadrupole_coupling_size_MHz": 571, "highest_NQR_line_MHz": 92.5}}}, "structure": {"cell": {"a": 4.483, "b": 5.004, "c": 4.977}, "sites": [["La", "1a", 0, 0, 0], ["Mg", "1g", 0, 0.5, 0.5], ["Sn", "1d", 0.5, 0, 0.5], ["Bi", "1f", 0.5, 0.5, 0]], "relaxed_in": "r²SCAN+rVV10", "starting_structure": "a calculated one from the Alexandria database"}, "ground_state": {"method": "r²SCAN+rVV10", "program": "dft", "energy_above_hull_meV_per_atom": 142, "magnetic_order": "none"}, "notes_on_the_results": {"notes": ["By Löwdin's projections, Bi's p orbital along the axis of Vzz holds 1.13 electrons, and the two across it 1.24 each on average. These counts move charge from anions to cations, so they compare only between sites with like neighbours, and to about 0.03 electron. In our tests an imbalance of under 0.2 electron followed the gradient poorly.", "At La, Mg and Sn, a coarser mesh of k-points may change the gradient by up to a quarter, or by 0.04 × 10²¹ V/m² where it is small.", "Where the asymmetry is near 1, Vzz's sign and axis say little."]}, "run_times": {"this_property": ["r²SCAN+rVV10 single point with electric field gradients, 2 runs (4 atoms, 800 eV cutoff): 30 s (3,432 k-points) and 74 s (8,704 k-points) on 16 vCPUs (AMD EPYC).", "r²SCAN+rVV10 single point (4 atoms, 1,936 k-points): 13 s on 16 vCPUs (AMD EPYC).", "Together these used 31 vCPU-minutes."]}}